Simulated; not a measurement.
{"formula": "InP", "space_group": "F-43m", "property": "point defect", "of": {"defect": "S on P's site"}, "method": {"name": "r²SCAN+rVV10 supercell at one k-point, searched from several starting structures in PBEsol, corrected for its size, and set against HSE06's band edges, with the energies of the states that are stable or nearly so from a larger supercell of 128 atoms", "program": "VASP 6.6.1, with our DFT code for the band edges and the permittivity, and pydefect 0.10.1 for the correction", "known_error": "Twenty donors' levels were 0.15 eV from measured ones on average, but the seven deeper than 0.1 eV were 0.4 off and the worst 1.4; formation energies were 0.5 eV off for Schottky and Frenkel pairs, nearly all in halides, and a like calculation of neutral oxygen vacancies was 0.8 eV off; those tests had no larger supercell."}, "notes": ["Charges from +1 to −3 were calculated, in a supercell of 54 atoms whose images lie 12.5 Å apart. There, at one mean-value k-point, away from Γ, VASP relaxed 18 defect structures with PBEsol, and then, with r²SCAN+rVV10, the best at each charge that the defect held. A relaxation stops, often at its first step in the second functional, once it is predicted to gain under 4 meV more in the first or 8 meV in the second, and that gain is counted. One that runs out of steps may have up to 50 meV left. The size correction (after Kumagai and Oba) uses a static permittivity of 12.5.", "A DX centre isn't ruled out, since the search has missed that deep state of charge −1 in other such donors. Only the nearest neighbours are listed, so longer bonds may be left out."], "caution": "Some of these results are doubtful; see the notes after them.", "structure": {"cell": {"a": 5.886}, "sites": [["In", "4a", 0, 0, 0], ["P", "4c", 0.25, 0.25, 0.25]], "relaxed_in": "r²SCAN+rVV10", "starting_structure": "a measured one from the Crystallography Open Database"}, "values": {"host_band_gap_eV": 1.42, "stable_charges": [1, 0], "further_charges_may_be_stable": true, "transition_levels": [{"charges": "+1/0", "above_valence_band_eV": 1.41, "below_conduction_band_eV": 0.01, "kind": "shallow donor"}], "formation_energy_with_fermi_level_at_valence_band_top_eV": {"+1": -0.72, "0": 0.69}, "formation_energy_with_fermi_level_in_mid_gap_eV": -0.01, "growth_for_these_energies": {"favours_the_defect": "most", "chemical_potentials_from_elements_at_0_K_eV": {"S": -1.41, "P": -0.7}, "in_equilibrium_with": ["solid InS from the Materials Project"]}}, "measured": ["Measured on InP (F-43m): defect level below the conduction band 7 meV (for S, donor)."], "ground_state": {"method": "r²SCAN+rVV10", "program": "our DFT code", "energy_above_hull_meV_per_atom": 0, "magnetic_order": "none"}, "notes_on_the_results": {"notes": ["Aligned by the mean electrostatic potential, HSE06's valence-band top lies 0.23 eV below r²SCAN+rVV10's, and its conduction-band bottom 0.12 eV above r²SCAN+rVV10's, whose gap is 1.06 eV with the supercell's settings. Unless it is said below, a deep level stays put while those edges move, so its depth changes by that edge's shift.", "With r²SCAN+rVV10, VASP also relaxed the states that are stable or nearly so in a larger supercell, of 128 atoms whose images lie 16.6 Å apart, and corrected them likewise. That changed their energies by −0.01 eV at +1. The results include those changes, while the structures and any other state's energy are the first cell's. Counting from the valence-band top, the first cell alone gave (+1/0) shallow, under 0.01 eV from the conduction-band bottom by a hydrogen-like model.", "The level (+1/0) is shallow: no deeper state of its electron was found by a search that began in PBEsol, and a hydrogen-like model with a calculated band mass of 0.097 free-electron masses binds it by under 0.01 eV.", "At a charge of +1, it has 4 In at 2.62 to 2.65 Å, where P had 4 In at 2.55 Å.", "With the Fermi level at the valence-band top, the formation energy is 3.41 eV at a charge of −1, 5.69 eV at −2 and 7.69 eV at −3. By these runs those charges are never stable, and in a larger cell the defect may not keep them.", "With the Fermi level less than 0.72 eV above the valence-band top its energy is below zero, so it would form until it had pushed the Fermi level back.", "The remaining notes are on the crystal's structure and ground state.", "At its size, the gap in r²SCAN+rVV10 is typically 20 to 40% too narrow, by our tests, and can be under half the real one."]}, "run_times": {"this_property": ["Our DFT code, r²SCAN single point, 2 runs (2 atoms): 2 s (6×6×6 k-mesh) and 3 s (9×9×9 k-mesh) on 4 vCPUs (Intel Xeon).", "Our DFT code, r²SCAN single point with band energies, 3 runs (2 atoms): from 4 s (7×7×7 k-mesh, bands at 4 k-points) to 7 s (6×6×6 k-mesh, bands at 45 k-points) on 4 vCPUs, summing to 17 s.", "Our DFT code, HSE06 single point with band energies (2 atoms, 7×7×7 k-mesh, bands at 2 k-points): 11 s on 16 vCPUs (AMD EPYC).", "Our DFT code, r²SCAN DFPT Γ-point phonons, permittivity and Born charges with their ground state (2 atoms, 432 k-points, 2,000-point k-mesh for the density and further k-points of its own for the field's response): 14 s on 4 vCPUs (AMD EPYC).", "pydefect, finite-size charge corrections, 24 runs: 2 s each on 4 vCPUs (Intel Xeon), summing to 48 s.", "Its runs, timed or not, include those on the perfect crystal, and any on an element, but not those behind its hull of competing phases."]}}